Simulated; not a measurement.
{"formula": "CrPd4Au2", "space_group": "P1", "property": "relaxed structure and formation energy", "method": {"name": "r²SCAN", "program": "dft", "known_error": "On magnetic metals in our tests, it missed measured formation enthalpies by 0.08 eV per atom and volumes by 2% on average. Its competing phases and elements may have used any of our builds. Put on one zero, their energies agreed within 0.13 meV per atom in nine of ten, but about one magnetic run in fifty ended in another state."}, "notes": ["A learned potential took the relaxation's first steps, and DFT finished it. No distortion of lower symmetry was looked for, except any that an order of spins or orbitals brings, so the crystal may be unstable against one.", "The values with spin–orbit coupling rest on a further run, with no atom moved and the spins started along c. All the others leave it out.", "The hull is built from a list of measured and predicted phases of these elements, in the same method. Most of those were relaxed by a learned potential and then loosely by DFT, which in a few left the potential's cell as it was.", "In our tests the cohesive energies of 22 transition metals missed by 0.4 eV per atom on average, and a compound carries its elements' errors in proportion.", "The states at the Fermi level are averaged over about 0.1 eV.", "A label such as Cr1 counts that element's sites, in the structure's order.", "The formation energy is relative to antiferromagnetic bcc Cr, fcc Pd (ferromagnetic in r²SCAN, unlike the real metal; the moments lower that metal by about 10 meV per Pd atom) and fcc Au.", "Our list of phases has no other structure of this formula, so none was compared.", "r²SCAN puts the magnetic metals Cr, Fe and Co too low in energy beside many of their compounds, so one that has been made can seem unstable, most of all where that element is among its competing phases. In our tests, the formation energies of CoSb, Co₂P, Zr₂Co, HfCo₂, FeGe, FeSi and Cr₃Si lay about 0.1 to 0.2 eV per atom above measured ones, but those of Pt's alloys with Cr or Fe (CrPt₃, FePt, FePt₃ and Fe₃Pt) lay about as far below.", "r²SCAN can give a metal moments that are too large, or that the real one lacks, and can choose the wrong order."], "values": {"formation_energy_eV_per_atom": -0.118, "energy_above_hull_meV_per_atom": 29, "cohesive_energy_eV_per_atom": 3.94, "band_gap_eV": 0.0, "states_at_fermi_level_per_eV_per_atom": 0.9, "unenhanced_sommerfeld_coefficient_mJ_per_K2_per_mol_of_atoms": 2.11, "density_g_per_cm3": 13.25, "volume_Å3_per_atom": 15.61, "magnetic_order": "antiferromagnetic", "kind_of_order_is_decided_in_this_method": true, "net_moment_μB_per_formula_unit": 0.0, "formation_energy_with_spin_orbit_eV_per_atom": -0.126, "band_gap_with_spin_orbit_eV": 0.0, "states_at_fermi_level_with_spin_orbit_per_eV_per_atom": 0.9, "dimensions_of_bonding": 3, "is_polar": true, "nearest_neighbours_Å": {"Cr–Pd": 2.7, "Pd–Au": 2.75, "Pd–Pd": 2.76}, "neighbours": {"Cr1": "7 Pd at 2.70 to 2.82 Å, 4 Au at 2.79 to 2.87 Å and 1 Cr at 2.90 Å [cuboctahedron]", "Cr2": "8 Pd at 2.71 to 2.81 Å, 3 Au (2 at 2.82 and 1 at 2.86 Å) and 1 Cr at 2.90 Å [cuboctahedron]", "Pd1": "2 Cr at 2.74 and 2.75 Å, 3 Au (2 at 2.78 and 1 at 2.82 Å) and 7 Pd at 2.78 to 2.86 Å [cuboctahedron]", "Pd2": "2 Cr at 2.71 and 2.82 Å, 5 Au at 2.77 to 2.85 Å and 5 Pd (2 at 2.79, 2 at 2.82 and 1 at 2.89 Å) [cuboctahedron]", "Pd3 and Pd8": "2 Cr at 2.70 to 2.77 Å, 4 Au at 2.75 to 2.87 Å and 6 Pd at 2.76 to 2.89 Å [cuboctahedron]", "Pd4 and Pd7": "1 Cr at 2.77 Å, 8 Pd at 2.76 to 2.84 Å and 3 Au at 2.77 to 2.84 Å [cuboctahedron]", "Pd5": "5 Au at 2.77 to 2.87 Å, 2 Cr at 2.77 and 2.82 Å and 5 Pd at 2.78 to 2.84 Å [cuboctahedron]", "Pd6": "3 Cr (1 at 2.75, 1 at 2.78 and 1 at 2.81 Å), 4 Au at 2.75 to 2.82 Å and 5 Pd at 2.78 to 2.85 Å [cuboctahedron]", "Au1": "8 Pd at 2.75 to 2.83 Å, 2 Cr at 2.82 and 2.87 Å and 2 Au at 2.83 and 2.88 Å [cuboctahedron]", "Au2": "8 Pd at 2.78 to 2.84 Å, 3 Au (1 at 2.81, 1 at 2.83 and 1 at 2.88 Å) and 1 Cr at 2.86 Å [cuboctahedron]", "Au3": "6 Pd at 2.75 to 2.87 Å, 3 Cr (1 at 2.79, 1 at 2.80 and 1 at 2.82 Å) and 3 Au (1 at 2.81, 1 at 2.83 and 1 at 2.85 Å) [cuboctahedron]", "Au4": "9 Pd at 2.77 to 2.87 Å, 1 Cr at 2.82 Å and 2 Au at 2.83 and 2.85 Å [cuboctahedron]"}, "lowest_mixture_of_other_formulas": [{"formula": "PdAu", "space_group": "I4_1/amd", "share_of_atoms": 0.429, "formation_energy_eV_per_atom": -0.111, "structure_is_from": "our own calculations"}, {"formula": "CrPd2Au", "space_group": "P4/mmm", "share_of_atoms": 0.286, "formation_energy_eV_per_atom": -0.19, "structure_is_from": "Alexandria"}, {"formula": "CrPd3", "space_group": "Pm-3m", "share_of_atoms": 0.286, "formation_energy_eV_per_atom": -0.161, "structure_is_from": "the Materials Project"}], "energy_above_that_mixture_meV_per_atom": 29}, "structure": {"cell": {"a": 5.594, "b": 6.324, "c": 6.879, "alpha": 111.88, "beta": 91.1, "gamma": 103.12}, "sites": [["Cr", "1a", 0, 0, 0], ["Cr", "1a", 0.2911, 0.138, 0.702], ["Pd", "1a", 0.0756, 0.2769, 0.422], ["Pd", "1a", 0.2172, 0.8543, 0.2863], ["Pd", "1a", 0.3518, 0.4107, 0.1294], ["Pd", "1a", 0.577, 0.2802, 0.4262], ["Pd", "1a", 0.6459, 0.5633, 0.8539], ["Pd", "1a", 0.7933, 0.1352, 0.7135], ["Pd", "1a", 0.8603, 0.4196, 0.1401], ["Pd", "1a", 0.9401, 0.715, 0.5758], ["Au", "1a", 0.1401, 0.5613, 0.8556], ["Au", "1a", 0.4335, 0.7031, 0.565], ["Au", "1a", 0.4986, 0.9978, 0.9959], ["Au", "1a", 0.7211, 0.85, 0.2832]], "relaxed_in": "r²SCAN", "before_relaxation": {"source": "a calculated one from the Alexandria database", "space_group": "P1", "cell": {"a": 5.643, "b": 6.39, "c": 6.929, "alpha": 111.89, "beta": 91.73, "gamma": 103.22}, "sites": [["Cr", "1a", 0, 0, 0], ["Cr", "1a", 0.3007, 0.1422, 0.6922], ["Pd", "1a", 0.0788, 0.2766, 0.4186], ["Pd", "1a", 0.2186, 0.8548, 0.2815], ["Pd", "1a", 0.352, 0.406, 0.1228], ["Pd", "1a", 0.5794, 0.2807, 0.4266], ["Pd", "1a", 0.6501, 0.5637, 0.8518], ["Pd", "1a", 0.8011, 0.1365, 0.7136], ["Pd", "1a", 0.8623, 0.4201, 0.1407], ["Pd", "1a", 0.9475, 0.7225, 0.5782], ["Au", "1a", 0.1443, 0.5623, 0.8525], ["Au", "1a", 0.4382, 0.7044, 0.5605], ["Au", "1a", 0.4995, 0.9981, 0.9913], ["Au", "1a", 0.7228, 0.8498, 0.2794]]}}, "run_times": {"relaxation_and_ground_state": ["The learned potential PET-OMat, first guess at the structure, which DFT may not use (14 atoms): 7 s on 4 vCPUs (AMD EPYC).", "r²SCAN single point (14 atoms, 45 k-points, spin-polarised): 1.7 min on 4 vCPUs (Intel Xeon).", "r²SCAN single point, 22 runs (spin-polarised): from 23 s (14 atoms, 210 k-points, light settings) to 6.0 min (28 atoms, 120 k-points, light settings) on 16 vCPUs, summing to 46 min.", "r²SCAN relaxation, 2 runs (spin-polarised): 3.3 min (14 atoms, 200 k-points, 4 steps) and 9.3 min (28 atoms, 105 k-points, 5 steps) on 16 vCPUs (Intel Xeon).", "r²SCAN single point with band energies, 2 runs (28 atoms, 216 k-points, bands at 137 k-points, spin-polarised): 13 to 14 min each on 16 vCPUs (Intel Xeon).", "r²SCAN single point with density of states (28 atoms, 48 k-points, 384-point k-mesh for the density of states, spin-polarised): 4.2 min on 16 vCPUs (Intel Xeon).", "r²SCAN+SOC single point with density of states (28 atoms, 48 k-points, 384-point k-mesh for the density of states): 34 min on 16 vCPUs (Intel Xeon).", "Together these used 33 vCPU-hours."]}}